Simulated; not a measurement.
{"formula": "C10H10N8", "space_group": "P2_1/c", "property": "Bader charges", "method": {"name": "r²SCAN+rVV10, with Bader's analysis of the density", "program": "our DFT code", "known_error": "In our tests on over 100 crystals, our DFT code's and VASP's mean charges of an element differed by 0.01 e in the median, and by about 0.3 e at most, in perchlorates, where our DFT code's match a calculation with all the electrons."}, "notes": ["Sites are numbered by element in the order of the structure's list, and are given only where an element's atoms differ by 0.05 e or more.", "A Bader charge is not an oxidation state: in a salt it's usually smaller, and in an alloy it also counts how the atoms share the space.", "Our own script averages the atoms' charges, and gives any maximum of the density on a bond between two like atoms of a non-metal or metalloid to those atoms."], "caution": "The crystal's structure or ground state is in some doubt; see the notes after the results.", "values": {"mean_charges_e": {"C": 0.69, "H": 0.25, "N": -1.18}, "charges_of_unlike_sites_e": {"C1": 1.22, "C2": 0.55, "C3": 0.59, "C4": 0.56, "C5": 0.53, "H1": 0.47, "H2": 0.48, "H3": 0.1, "H4": 0.1, "H5": 0.11, "N1": -1.31, "N2": -0.83, "N3": -1.29, "N4": -1.28}, "mean_basin_volumes_Å3": {"C": 8.6, "H": 4.7, "N": 14.8}}, "structure": {"cell": {"a": 8.283, "b": 6.691, "c": 9.293, "beta": 95.36}, "sites": [["C", "4e", 0.0781, 0.2182, 0.4436], ["C", "4e", 0.1968, 0.1288, 0.9964], ["C", "4e", 0.2923, 0.1474, 0.1282], ["C", "4e", 0.305, 0.6802, 0.4668], ["C", "4e", 0.3886, 0.6677, 0.6031], ["H", "4e", 0.0344, 0.1506, 0.7444], ["H", "4e", 0.0823, 0.6432, 0.2284], ["H", "4e", 0.2926, 0.2142, 0.6891], ["H", "4e", 0.3153, 0.6883, 0.8996], ["H", "4e", 0.4594, 0.707, 0.149], ["N", "4e", 0.0057, 0.7499, 0.1846], ["N", "4e", 0.057, 0.0662, 0.5296], ["N", "4e", 0.2089, 0.5334, 0.4135], ["N", "4e", 0.3858, -0.0009, 0.1823]], "relaxed_in": "r²SCAN+rVV10", "starting_structure": "a measured one from the Crystallography Open Database"}, "ground_state": {"method": "r²SCAN+rVV10", "program": "our DFT code", "energy_above_hull_meV_per_atom": 222, "magnetic_order": "none"}, "notes_on_the_results": {"notes": ["The basins leave out 2% of the cell, where the density is under 0.001 electrons per bohr³.", "The remaining notes are on the crystal's structure and ground state.", "Its volume ends 7% smaller than in the measured structure from which it began. The calculation leaves out thermal and zero-point expansion.", "In our tests on crystals of molecules, so narrow a gap in r²SCAN+rVV10 was typically 25 to 40% narrower than HSE06's, which may itself be too narrow."]}, "run_times": {"this_property": ["Our DFT code, r²SCAN+rVV10 single point with Bader charges (56 atoms, 80 k-points): 48 s on 16 vCPUs (Intel Xeon)."]}}